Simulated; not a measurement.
{"formula": "K3Ho2TmSe6", "space_group": "C2/m", "property": "band gap", "method": {"name": "HSE06, without phonons or spin–orbit coupling", "program": "our DFT code", "known_error": "In our tests on six semiconductors with 4f electrons in the core, HSE06's gap was narrower than the measured one, mostly an edge of absorption, by 0.35 eV on average and by up to 0.6."}, "notes": ["HSE06's band edges were sought on its k-mesh, at points where the ground state's bands lie at or near their edges, and where its own levels pointed to a narrower gap. So a place that symmetry doesn't fix is usually taken from those bands, and is only rough.", "Real 4f levels can lie within the gap, and absorb light below it.", "Coordinates of k are in the reciprocal axes of the conventional cell.", "The remaining notes are on the crystal's structure and ground state.", "Ho and Tm are calculated as trivalent, with their 4f electrons held in the core, so those moments and levels are left out. Their PAW files are pslibrary's, regenerated with an added f projector that was set by agreement with VASP.", "Tm's empty 4f level may really lie below the conduction band, and narrow the gap."], "structure": {"cell": {"a": 7.163, "b": 12.406, "c": 7.917, "beta": 107.56}, "sites": [["K", "2a", 0, 0, 0], ["K", "4g", 0, 0.3328, 0], ["Ho", "4h", 0, 0.1666, 0.5], ["Tm", "2d", 0, 0.5, 0.5], ["Se", "4i", 0.2375, 0, 0.7062], ["Se", "8j", 0.2343, 0.3344, 0.7059]], "relaxed_in": "r²SCAN+rVV10", "starting_structure": "a calculated one from the Alexandria database"}, "values": {"band_gap_eV": 2.74, "gap_type": "indirect", "valence_top_at": "Γ", "conduction_bottom_at": "zone-boundary point k = (0, 1, 0)", "least_direct_gap_eV": 3.31, "least_direct_gap_at": "near k = (0, 0.85, 0)"}, "ground_state": {"method": "r²SCAN+rVV10", "program": "our DFT code", "energy_above_hull_meV_per_atom": 0, "band_gap_eV": 2.27, "magnetic_order_without_4f_moments": "none"}, "run_times": {"this_property": ["Our DFT code, HSE06 single point with band energies (12 atoms, 30 k-points, bands at 6 k-points): 5.2 min on 16 vCPUs (Intel Xeon)."]}}